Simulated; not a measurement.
{"series": "HfO2 with n Y on cation sites and n F on anion sites, in a cell of 32 formula units, stress-free", "what_changes": "the number n", "about": "These values are gathered from the members' own records, and the series may have further members that aren't given here. A pair of members is compared in the methods that have both. The methods disagree on it if two put it in opposite orders, each by more than any stated margin, and it's otherwise too close to tell if one is within that margin. Signs are counted likewise. A percentage is null where the mean size is within the margin. Agreement between methods doesn't show that they're right.", "quantities": [{"quantity": "the monoclinic (P2₁/c) phase's energy over the polar phase's, in meV per formula unit", "methods_and_checks": ["DFT, from structures that the learned potential PET-MAD proposed. Each semilocal functional has its own relaxations, and any other method is a single point on those of r²SCAN+rVV10. The nearest checks against measurements follow, for r²SCAN+rVV10. The tetragonal phase's energy over the monoclinic's at 0 K, against the heats of that change in hot HfO2 and ZrO2: 28% too high on 2 values (mark 30%); the change is 98% off. This missed our marks. Whether the dopants with which one lab found a high remanent polarisation (Y, La, Sr, Ba, Nd, Sm and Er) favour polar over monoclinic HfO2, at 6.25%, more than those with a low one (Al, Ga, In, Mg, Co and Ni): 42 of 42 pairs go the right way. This met our marks. The order within either group wasn't tested. Which way HfO2's phases move with more Y, Sr, Ba, Mg or Ce, against experiment: 5 of 6 go the right way. This met our marks. The wrong one is Mg's."], "members": [{"member": "n = 0 (Hf32O64)", "r²SCAN+rVV10": -44.2, "r²SCAN": -61.7, "PBEsol": -60.8, "LDA": -49.6, "HSE06": -69.3, "RPA@r²SCAN": -45.1}, {"member": "n = 1 (Hf31YO63F)", "r²SCAN+rVV10": -40.7, "r²SCAN": -58.0, "PBEsol": -57.4, "LDA": -46.1, "HSE06": -66.2}, {"member": "n = 2 (Hf30Y2O62F2)", "r²SCAN+rVV10": -35.5, "r²SCAN": -52.9, "PBEsol": -52.6, "HSE06": -62.2}, {"member": "n = 4 (Hf28Y4O60F4)", "r²SCAN+rVV10": -35.5, "r²SCAN": -52.8, "PBEsol": -52.8, "HSE06": -63.9}]}, {"quantity": "the tetragonal (P4₂/nmc) phase's energy over the polar phase's, in meV per formula unit", "methods_and_checks": ["DFT, from structures that the learned potential PET-MAD proposed. Each semilocal functional has its own relaxations, and any other method is a single point on those of r²SCAN+rVV10. The nearest checks against measurements follow, for r²SCAN+rVV10. The tetragonal phase's energy over the monoclinic's at 0 K, against the heats of that change in hot HfO2 and ZrO2: 28% too high on 2 values (mark 30%); the change is 98% off. This missed our marks. Whether the dopants with which one lab found a high remanent polarisation (Y, La, Sr, Ba, Nd, Sm and Er) favour polar over monoclinic HfO2, at 6.25%, more than those with a low one (Al, Ga, In, Mg, Co and Ni): 42 of 42 pairs go the right way. This met our marks. The order within either group wasn't tested. Which way HfO2's phases move with more Y, Sr, Ba, Mg or Ce, against experiment: 5 of 6 go the right way. This met our marks. The wrong one is Mg's."], "members": [{"member": "n = 0 (Hf32O64)", "r²SCAN+rVV10": 81.3, "r²SCAN": 82.7, "PBEsol": 75.3, "LDA": 68.3, "HSE06": 77.2, "RPA@r²SCAN": 74.4}, {"member": "n = 1 (Hf31YO63F)", "note": "Its own record lists a doubt. In r²SCAN, the tetragonal phase distorted past our own limits for counting it as that phase.", "r²SCAN+rVV10": 78.6, "PBEsol": 72.8, "LDA": 65.6, "HSE06": 75.0}, {"member": "n = 2 (Hf30Y2O62F2)", "note": "Its own record lists a doubt. The cell that is listed as tetragonal is so only on average. It has distorted with the cell's own period, and only 50% of the Hf and Zr that could have eight bonds keep them. An undistorted tetragonal phase would lie higher.", "r²SCAN+rVV10": 69.1, "r²SCAN": 68.3, "PBEsol": 62.8, "LDA": 57.4, "HSE06": 63.7}, {"member": "n = 4 (Hf28Y4O60F4)", "note": "Its own record lists a doubt. The cell that is listed as tetragonal is so only on average. It has distorted with the cell's own period, and only 54% of the Hf and Zr that could have eight bonds keep them. An undistorted tetragonal phase would lie higher.", "r²SCAN+rVV10": 36.6, "r²SCAN": 35.6, "PBEsol": 32.1, "HSE06": 32.4}]}, {"quantity": "the polar phase's gap, in eV", "methods_and_checks": ["DFT, from structures that the learned potential PET-MAD proposed. Each semilocal functional has its own relaxations, and any other method is a single point on those of r²SCAN+rVV10. The gap counts a defect's level. The nearest checks against measurements follow. The HSE06 gap, against a film of Hf0.5Zr0.5O2: 6% too high on 1 value (mark 10%). This met our marks."], "members": [{"member": "n = 0 (Hf32O64)", "r²SCAN+rVV10": 4.98, "r²SCAN": 4.98, "PBEsol": 4.38, "LDA": 4.37, "HSE06": 6.14, "G₀W₀@r²SCAN": 6.47}, {"member": "n = 1 (Hf31YO63F)", "r²SCAN+rVV10": 4.94, "r²SCAN": 4.95, "PBEsol": 4.35, "LDA": 4.34, "HSE06": 6.11}, {"member": "n = 2 (Hf30Y2O62F2)", "r²SCAN+rVV10": 4.95, "r²SCAN": 4.96, "PBEsol": 4.36, "LDA": 4.34, "HSE06": 6.11}, {"member": "n = 4 (Hf28Y4O60F4)", "r²SCAN+rVV10": 4.9, "r²SCAN": 4.91, "PBEsol": 4.32, "LDA": 4.31, "HSE06": 6.07}], "agreement": {"margin": 0.03, "all methods": {"on_each_member's_sign": {"agree": 4, "disagree": 0}, "on_each_pair's_order": {"agree": 1, "disagree": 0, "too_close_to_tell": 5}}, "r²SCAN against r²SCAN+rVV10": {"on_each_member's_sign": {"agree": 4, "disagree": 0}, "on_each_pair's_order": {"agree": 3, "disagree": 0, "too_close_to_tell": 3}, "mean_difference": 0.0075, "mean_absolute_difference_as_percent_of_the_mean_size": 0.2, "mean_absolute_difference_in_changes_between_members_as_percent_of_their_mean_size": 12.0}, "PBEsol against r²SCAN+rVV10": {"on_each_member's_sign": {"agree": 4, "disagree": 0}, "on_each_pair's_order": {"agree": 2, "disagree": 0, "too_close_to_tell": 4}, "mean_difference": -0.59, "mean_absolute_difference_as_percent_of_the_mean_size": 11.9, "mean_absolute_difference_in_changes_between_members_as_percent_of_their_mean_size": 24.0}, "LDA against r²SCAN+rVV10": {"on_each_member's_sign": {"agree": 4, "disagree": 0}, "on_each_pair's_order": {"agree": 1, "disagree": 0, "too_close_to_tell": 5}, "mean_difference": -0.603, "mean_absolute_difference_as_percent_of_the_mean_size": 12.2, "mean_absolute_difference_in_changes_between_members_as_percent_of_their_mean_size": 28.0}, "HSE06 against r²SCAN+rVV10": {"on_each_member's_sign": {"agree": 4, "disagree": 0}, "on_each_pair's_order": {"agree": 3, "disagree": 0, "too_close_to_tell": 3}, "mean_difference": 1.16, "mean_absolute_difference_as_percent_of_the_mean_size": 23.6, "mean_absolute_difference_in_changes_between_members_as_percent_of_their_mean_size": 16.0}}}, {"quantity": "the barrier to uniform reversal by the tetragonal structure, in meV per formula unit", "methods_and_checks": ["DFT, from structures that the learned potential PET-MAD proposed. Each semilocal functional has its own relaxations, and any other method is a single point on those of r²SCAN+rVV10. A barrier is its top over the starting state, so it leaves out the larger climb from any lower structure on the way. Barriers have no measured values. The nearest checks against measurements follow, for r²SCAN+rVV10. The steepest slope of a uniform reversal's energy against its polarisation, on the route where it's least, against the coercive fields along c of (111) HfO2 films with Ce, Y or Zr: 7.7 times as large on 5 values (mark 50%). This missed our marks. Films switch by nuclei and moving walls."], "members": [{"member": "n = 0 (Hf32O64)", "r²SCAN+rVV10": 85.6, "r²SCAN": 84.6, "PBEsol": 79.8, "LDA": 78.9, "HSE06": 80.2, "RPA@r²SCAN": 83.9}, {"member": "n = 1 (Hf31YO63F)", "r²SCAN+rVV10": 82.9, "r²SCAN": 82.4, "PBEsol": 77.1, "LDA": 75.3, "HSE06": 77.9}, {"member": "n = 2 (Hf30Y2O62F2)", "r²SCAN+rVV10": 79.9, "r²SCAN": 78.2, "PBEsol": 74.5, "LDA": 73.0, "HSE06": 74.9}, {"member": "n = 4 (Hf28Y4O60F4)", "r²SCAN+rVV10": 84.2, "r²SCAN": 84.2, "PBEsol": 78.0, "LDA": 75.0, "HSE06": 79.9}], "agreement": {"margin": 2.0, "all methods": {"on_each_member's_sign": {"agree": 4, "disagree": 0}, "on_each_pair's_order": {"agree": 3, "disagree": 0, "too_close_to_tell": 3}}, "r²SCAN against r²SCAN+rVV10": {"on_each_member's_sign": {"agree": 4, "disagree": 0}, "on_each_pair's_order": {"agree": 4, "disagree": 0, "too_close_to_tell": 2}, "mean_difference": -0.8, "mean_absolute_difference_as_percent_of_the_mean_size": 1.0, "mean_absolute_difference_in_changes_between_members_as_percent_of_their_mean_size": 30.4}, "PBEsol against r²SCAN+rVV10": {"on_each_member's_sign": {"agree": 4, "disagree": 0}, "on_each_pair's_order": {"agree": 4, "disagree": 0, "too_close_to_tell": 2}, "mean_difference": -5.8, "mean_absolute_difference_as_percent_of_the_mean_size": 7.0, "mean_absolute_difference_in_changes_between_members_as_percent_of_their_mean_size": 13.0}, "LDA against r²SCAN+rVV10": {"on_each_member's_sign": {"agree": 4, "disagree": 0}, "on_each_pair's_order": {"agree": 3, "disagree": 0, "too_close_to_tell": 3}, "mean_difference": -7.6, "mean_absolute_difference_as_percent_of_the_mean_size": 9.1, "mean_absolute_difference_in_changes_between_members_as_percent_of_their_mean_size": 44.6}, "HSE06 against r²SCAN+rVV10": {"on_each_member's_sign": {"agree": 4, "disagree": 0}, "on_each_pair's_order": {"agree": 4, "disagree": 0, "too_close_to_tell": 2}, "mean_difference": -4.92, "mean_absolute_difference_as_percent_of_the_mean_size": 5.9, "mean_absolute_difference_in_changes_between_members_as_percent_of_their_mean_size": 17.9}}}, {"quantity": "the barrier to uniform reversal across the cation planes, in meV per formula unit", "methods_and_checks": ["DFT, from structures that the learned potential PET-MAD proposed. Each semilocal functional has its own relaxations, and any other method is a single point on those of r²SCAN+rVV10. A barrier is its top over the starting state, so it leaves out the larger climb from any lower structure on the way. Barriers have no measured values. The nearest checks against measurements follow, for r²SCAN+rVV10. The steepest slope of a uniform reversal's energy against its polarisation, on the route where it's least, against the coercive fields along c of (111) HfO2 films with Ce, Y or Zr: 7.7 times as large on 5 values (mark 50%). This missed our marks. Films switch by nuclei and moving walls."], "members": [{"member": "n = 0 (Hf32O64)", "r²SCAN+rVV10": 167.7, "r²SCAN": 182.0, "PBEsol": 170.5, "LDA": 166.2, "HSE06": 200.1, "RPA@r²SCAN": 180.2}, {"member": "n = 1 (Hf31YO63F)", "r²SCAN+rVV10": 164.2, "r²SCAN": 177.5, "PBEsol": 167.1, "LDA": 164.0, "HSE06": 195.3}, {"member": "n = 2 (Hf30Y2O62F2)", "r²SCAN+rVV10": 159.9, "r²SCAN": 172.2, "PBEsol": 162.4, "LDA": 153.7, "HSE06": 189.5}, {"member": "n = 4 (Hf28Y4O60F4)", "r²SCAN+rVV10": 153.7, "r²SCAN": 163.8, "PBEsol": 154.4, "LDA": 153.7, "HSE06": 179.5}], "agreement": {"margin": 2.0, "all methods": {"on_each_member's_sign": {"agree": 4, "disagree": 0}, "on_each_pair's_order": {"agree": 5, "disagree": 0, "too_close_to_tell": 1}}, "r²SCAN against r²SCAN+rVV10": {"on_each_member's_sign": {"agree": 4, "disagree": 0}, "on_each_pair's_order": {"agree": 6, "disagree": 0}, "mean_difference": 12.5, "mean_absolute_difference_as_percent_of_the_mean_size": 7.7, "mean_absolute_difference_in_changes_between_members_as_percent_of_their_mean_size": 29.4}, "PBEsol against r²SCAN+rVV10": {"on_each_member's_sign": {"agree": 4, "disagree": 0}, "on_each_pair's_order": {"agree": 6, "disagree": 0}, "mean_difference": 2.23, "mean_absolute_difference_as_percent_of_the_mean_size": 1.4, "mean_absolute_difference_in_changes_between_members_as_percent_of_their_mean_size": 14.9}, "LDA against r²SCAN+rVV10": {"on_each_member's_sign": {"agree": 4, "disagree": 0}, "on_each_pair's_order": {"agree": 5, "disagree": 0, "too_close_to_tell": 1}, "mean_difference": -1.98, "mean_absolute_difference_as_percent_of_the_mean_size": 1.2, "mean_absolute_difference_in_changes_between_members_as_percent_of_their_mean_size": 43.0}, "HSE06 against r²SCAN+rVV10": {"on_each_member's_sign": {"agree": 4, "disagree": 0}, "on_each_pair's_order": {"agree": 6, "disagree": 0}, "mean_difference": 29.7, "mean_absolute_difference_as_percent_of_the_mean_size": 18.4, "mean_absolute_difference_in_changes_between_members_as_percent_of_their_mean_size": 46.0}}}, {"quantity": "the barrier on the lowest free path found, in meV per formula unit", "methods_and_checks": ["DFT, from structures that the learned potential PET-MAD proposed. Each semilocal functional has its own relaxations, and any other method is a single point on those of r²SCAN+rVV10. A barrier is its top over the starting state, so it leaves out the larger climb from any lower structure on the way. On a free path the rows of atoms needn't reverse in step, so its barrier depends on the cell's size. The main method is r²SCAN+rVV10. The other methods have only the saddle that is highest in the main one. Barriers have no measured values. The nearest checks against measurements follow, for r²SCAN+rVV10. The steepest slope of a uniform reversal's energy against its polarisation, on the route where it's least, against the coercive fields along c of (111) HfO2 films with Ce, Y or Zr: 7.7 times as large on 5 values (mark 50%). This missed our marks. Films switch by nuclei and moving walls."], "members": [{"member": "n = 0 (Hf32O64)", "r²SCAN+rVV10": 60.9, "r²SCAN": 65.4, "PBEsol": 60.0, "LDA": 59.7}, {"member": "n = 1 (Hf31YO63F)", "r²SCAN+rVV10": 58.6, "r²SCAN": 62.6, "PBEsol": 57.2, "LDA": 57.2}, {"member": "n = 2 (Hf30Y2O62F2)", "r²SCAN+rVV10": 49.3, "r²SCAN": 53.6, "PBEsol": 48.9, "LDA": 48.4, "HSE06": 58.9}, {"member": "n = 4 (Hf28Y4O60F4)", "r²SCAN+rVV10": 58.4, "r²SCAN": 61.5, "PBEsol": 57.3, "LDA": 58.1, "HSE06": 65.7}]}, {"quantity": "the polarisation that reverses by the tetragonal structure, in μC/cm²", "methods_and_checks": ["DFT, from structures that the learned potential PET-MAD proposed. Each semilocal functional has its own relaxations, and any other method is a single point on those of r²SCAN+rVV10. The nearest checks against measurements follow, for r²SCAN+rVV10. The polarisation by the tetragonal route, against spontaneous ones inferred from Y-doped HfO2 films: 12% off on 3 values (mark 20%). This met our marks. That polarisation, against √3 times the remanent one of (111) HfO2 films with Ce, Y or Zr: 2.1 times as large on 5 values (mark 20%); the changes are 46% off; 2 of 2 go the right way. This missed our marks. A remanent value counts only the part of a film that is polar and switches."], "members": [{"member": "n = 0 (Hf32O64)", "r²SCAN+rVV10": 53.9, "r²SCAN": 52.2, "PBEsol": 54.4, "LDA": 56.9}, {"member": "n = 1 (Hf31YO63F)", "r²SCAN+rVV10": 52.0, "r²SCAN": 50.3, "PBEsol": 52.5, "LDA": 54.9}, {"member": "n = 2 (Hf30Y2O62F2)", "r²SCAN+rVV10": 50.1, "r²SCAN": 48.4, "PBEsol": 50.5, "LDA": 52.8}, {"member": "n = 4 (Hf28Y4O60F4)", "r²SCAN+rVV10": 47.9, "r²SCAN": 46.5, "PBEsol": 48.2, "LDA": 50.2}], "agreement": {"margin": 0.3, "all methods": {"on_each_member's_sign": {"agree": 4, "disagree": 0}, "on_each_pair's_order": {"agree": 6, "disagree": 0}}, "r²SCAN against r²SCAN+rVV10": {"on_each_member's_sign": {"agree": 4, "disagree": 0}, "on_each_pair's_order": {"agree": 6, "disagree": 0}, "mean_difference": -1.62, "mean_absolute_difference_as_percent_of_the_mean_size": 3.2, "mean_absolute_difference_in_changes_between_members_as_percent_of_their_mean_size": 4.5}, "PBEsol against r²SCAN+rVV10": {"on_each_member's_sign": {"agree": 4, "disagree": 0}, "on_each_pair's_order": {"agree": 6, "disagree": 0}, "mean_difference": 0.425, "mean_absolute_difference_as_percent_of_the_mean_size": 0.8, "mean_absolute_difference_in_changes_between_members_as_percent_of_their_mean_size": 3.5}, "LDA against r²SCAN+rVV10": {"on_each_member's_sign": {"agree": 4, "disagree": 0}, "on_each_pair's_order": {"agree": 6, "disagree": 0}, "mean_difference": 2.72, "mean_absolute_difference_as_percent_of_the_mean_size": 5.3, "mean_absolute_difference_in_changes_between_members_as_percent_of_their_mean_size": 11.6}}}, {"quantity": "the polarisation that reverses across the cation planes, in μC/cm²", "methods_and_checks": ["DFT, from structures that the learned potential PET-MAD proposed. Each semilocal functional has its own relaxations, and any other method is a single point on those of r²SCAN+rVV10. The nearest checks against measurements follow, for r²SCAN+rVV10. The polarisation by the tetragonal route, against spontaneous ones inferred from Y-doped HfO2 films: 12% off on 3 values (mark 20%). This met our marks. That polarisation, against √3 times the remanent one of (111) HfO2 films with Ce, Y or Zr: 2.1 times as large on 5 values (mark 20%); the changes are 46% off; 2 of 2 go the right way. This missed our marks. A remanent value counts only the part of a film that is polar and switches."], "members": [{"member": "n = 0 (Hf32O64)", "r²SCAN+rVV10": 68.2, "r²SCAN": 69.3, "PBEsol": 67.7, "LDA": 67.4}, {"member": "n = 1 (Hf31YO63F)", "r²SCAN+rVV10": 67.1, "r²SCAN": 68.3, "PBEsol": 66.8, "LDA": 66.5}, {"member": "n = 2 (Hf30Y2O62F2)", "r²SCAN+rVV10": 66.0, "r²SCAN": 67.3, "PBEsol": 65.9, "LDA": 65.6}, {"member": "n = 4 (Hf28Y4O60F4)", "r²SCAN+rVV10": 63.7, "r²SCAN": 64.5, "PBEsol": 63.5, "LDA": 63.6}], "agreement": {"margin": 0.3, "all methods": {"on_each_member's_sign": {"agree": 4, "disagree": 0}, "on_each_pair's_order": {"agree": 6, "disagree": 0}}, "r²SCAN against r²SCAN+rVV10": {"on_each_member's_sign": {"agree": 4, "disagree": 0}, "on_each_pair's_order": {"agree": 6, "disagree": 0}, "mean_difference": 1.1, "mean_absolute_difference_as_percent_of_the_mean_size": 1.7, "mean_absolute_difference_in_changes_between_members_as_percent_of_their_mean_size": 11.0}, "PBEsol against r²SCAN+rVV10": {"on_each_member's_sign": {"agree": 4, "disagree": 0}, "on_each_pair's_order": {"agree": 6, "disagree": 0}, "mean_difference": -0.275, "mean_absolute_difference_as_percent_of_the_mean_size": 0.4, "mean_absolute_difference_in_changes_between_members_as_percent_of_their_mean_size": 8.9}, "LDA against r²SCAN+rVV10": {"on_each_member's_sign": {"agree": 4, "disagree": 0}, "on_each_pair's_order": {"agree": 6, "disagree": 0}, "mean_difference": -0.475, "mean_absolute_difference_as_percent_of_the_mean_size": 0.7, "mean_absolute_difference_in_changes_between_members_as_percent_of_their_mean_size": 15.8}}}]}